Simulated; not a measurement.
{"formula": "Bi4Te3", "space_group": "R-3m", "property": "plasma frequency and Fermi velocity", "method": {"name": "r²SCAN+rVV10", "program": "The DFT code and BoltzTraP2 26.3.1", "known_error": "In our tests on 28 metals, its plasma frequencies missed the measured ones by 13% in the median and were mostly too high, most of all in the magnets Fe and FeSn, at 1.7 and 2.6 times the measured."}, "notes": ["BoltzTraP2 interpolated the bands from 9292 irreducible k-points. The sums over the Fermi surface are at 300 K, without spin–orbit coupling. The plasma frequency is Drude's, unscreened. All electrons are taken to have one mean free path λ, which isn't calculated. Correlations that make electrons heavier are left out.", "The remaining notes are on the crystal's structure and ground state.", "A crystal with this formula and space group has been made, but this one began from another, predicted structure, and needn't have the same arrangement of atoms."], "caution": "Some of these results are doubtful; see the notes after them.", "values": {"plasma_frequency_eV": 0.56, "rms_fermi_velocity_1e5_m_per_s": 3.21, "resistivity_times_mean_free_path_1e-16_ohm_m2": 559, "lowest_plasma_frequency_eV": 0.29, "highest_plasma_frequency_eV": 0.66, "resistivity_times_mean_free_path_along_best_axis_1e-16_ohm_m2": 423, "resistivity_times_mean_free_path_along_worst_axis_1e-16_ohm_m2": null}, "structure": {"cell": {"a": 4.438, "c": 86.338}, "sites": [["Bi", "6c", 0, 0, 0.0339], ["Bi", "6c", 0, 0, 0.2497], ["Bi", "6c", 0, 0, 0.3186], ["Bi", "6c", 0, 0, 0.4635], ["Te", "6c", 0, 0, 0.1067], ["Te", "6c", 0, 0, 0.1836], ["Te", "6c", 0, 0, 0.3972]], "relaxed_in": "r²SCAN+rVV10", "starting_structure": "a guess, made by putting other elements into another crystal's structure, and relaxing or resizing it with learned potentials"}, "ground_state": {"method": "r²SCAN+rVV10", "program": "dft", "energy_above_hull_meV_per_atom": 9, "magnetic_order": "none"}, "notes_on_the_results": {"notes": ["The plasma frequency is 0.66 eV in the ab plane and 0.29 along c, with a root mean square of 0.56. On their own k-mesh, these sums have 0.041 states per eV and atom at the Fermi level.", "The resistivity times λ is 423 × 10⁻¹⁶ Ω m² in the ab plane and 1600 along c, with a harmonic mean of 559. A product of over 999 isn't given as a value, since it is only rough, and the k-mesh's noise can make it far too low.", "In this method it has few carriers, whose number rests on a slight overlap of the bands, so these figures are only rough.", "The remaining notes are on the crystal's structure and ground state.", "The crystal lies 9 meV per atom above another structure of this formula, a measured one (COD 9011203) in space group R-3m too but with its atoms arranged differently.", "The ground state's bands, in r²SCAN+rVV10, touch or overlap only slightly, and that functional can close a real gap.", "Spin–orbit coupling takes the ground state's density of states at the Fermi level from 0.04 to 0.07 per eV per atom."]}, "run_times": {"this_property": ["r²SCAN+rVV10 single point with band energies, 21 runs (14 atoms, 100 k-points): from 12 s (bands at 24 k-points) to 2.6 min (bands at 1,328 k-points) on 16 vCPUs, summing to 31 min.", "BoltzTraP2, band interpolation and Boltzmann transport, 6 runs (14 atoms, 7 bands): from 2 s (24 irreducible k-points) to 56 s (2,893 irreducible k-points) on 4 vCPUs (AMD EPYC), summing to 73 s.", "BoltzTraP2, band interpolation and Boltzmann transport (14 atoms, 7 bands, 9,292 irreducible k-points): 6.9 min on 32 vCPUs (Intel Xeon).", "Together these used 12 vCPU-hours."]}}